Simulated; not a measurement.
{"formula": "Nb2Mn3Ru", "space_group": "P6_3/mmc", "property": "altermagnetism and spin splitting", "method": {"name": "r²SCAN", "program": "dft", "known_error": "Its classing of a given order agreed with a second analysis for all 137 antiferromagnets in our tests, so it is as sure as the calculated order and structure."}, "notes": ["These values belong to the calculated collinear order, which may well not be the real one, and another order would have others.", "The remaining notes are on the crystal's structure and ground state.", "A non-collinear magnetic order, of which none was calculated, may be lower.", "r²SCAN can give a metal moments that are too large, or that the real one lacks, and can choose the wrong order.", "r²SCAN's large moments on Mn made several metals' volumes over 5% too large in our tests."], "caution": "The crystal's structure or ground state is in some doubt; see the notes after the results.", "structure": {"cell": {"a": 4.992, "c": 8.219}, "sites": [["Nb", "4f", "1/3", "2/3", 0.0651], ["Mn", "6h", 0.8291, 0.6582, 0.25], ["Ru", "2a", 0, 0, 0]], "relaxed_in": "r²SCAN", "starting_structure": "a calculated one, made by putting other elements into a structure from the Materials Project or the Crystallography Open Database and relaxing it with the learned potential PET-OMat"}, "values": {"is_altermagnet": false, "largest_spin_moment_within_a_sphere_μB": 3.0, "best_other_order_less_best_altermagnet_meV_per_magnetic_atom": -49}, "ground_state": {"method": "r²SCAN", "program": "dft", "energy_above_hull_meV_per_atom": 0, "magnetic_order": "antiferromagnetic"}, "notes_on_the_results": {"notes": ["In the calculated order, spins are opposed in 2/3 of the Mn–Mn pairs at 2.43 Å and in 2/3 at 2.56 Å. The real crystal's pattern can be another.", "It isn't an altermagnet, since a translation takes one spin's atoms to the other's, which makes the two spins' bands the same at every k-point. Of the orders that were searched, the best altermagnet lies 49 meV per Mn higher. That compares the best order of each sort on the structure and k-points of the search's rougher runs, and so leaves out what each gains by relaxing.", "The remaining notes are on the crystal's structure and ground state.", "In its magnetic order, a distortion strains the crystal by up to 1.1% and shifts atoms by up to 0.09 Å, which is averaged out in the structure that is given."]}}